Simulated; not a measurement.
{"formula": "W2SeS3", "space_group": "P-6m2", "property": "band gap under pressure", "method": {"name": "r²SCAN+rVV10, from cells of slightly less and more volume with the shape and atoms relaxed, at 0 K", "program": "dft", "known_error": "In our tests of r²SCAN on nine mostly stiff crystals without moments, the gap's dE/d ln V was on average 1.0 eV from the measured one and its dE/dP 7 meV per GPa, though a soft crystal's error per GPa can be many times that."}, "notes": ["Its molecules, chains or layers are only weakly bound to one another, so the modulus, and any slope per GPa, is rough.", "The slopes leave out spin–orbit coupling, which can change them.", "The remaining notes are on the crystal's structure and ground state.", "With spin–orbit coupling a gap in r²SCAN+rVV10 is usually too narrow, so it needn't be nearer the real one than the gap without."], "caution": "The crystal's structure or ground state is in some doubt; see the notes after the results.", "structure": {"cell": {"a": 3.2, "c": 25.322}, "sites": [["W", "1a", 0, 0, 0], ["W", "1b", 0, 0, 0.5], ["W", "2h", "1/3", "2/3", 0.2457], ["Se", "2h", "1/3", "2/3", 0.4328], ["S", "2g", 0, 0, 0.1844], ["S", "2g", 0, 0, 0.307], ["S", "2h", "1/3", "2/3", 0.0613]], "relaxed_in": "r²SCAN+rVV10", "starting_structure": "a calculated one from the Alexandria database"}, "values": {"gap_slope_with_pressure_meV_per_GPa": -29.6, "gap_slope_with_log_volume_eV": 1.21, "least_direct_gap_slope_with_log_volume_eV": -1.76, "hydrostatic_bulk_modulus_GPa": 40.9}, "ground_state": {"method": "r²SCAN+rVV10", "program": "dft", "energy_above_hull_meV_per_atom": 10, "band_gap_eV": 1.07, "band_gap_with_spin_orbit_eV": 0.89, "magnetic_order": "none"}, "notes_on_the_results": {"notes": ["With 2% less and more volume (steps of 0.02 in ln V), and the shape and atoms relaxed, the pressure changes by +0.94 and −0.70 GPa, which is a bulk modulus of 40.9 GPa. Each 1% of volume changes a by 0.10% and c by 0.80%.", "The r²SCAN+rVV10 gap changes by −28 meV when squeezed and by +20 meV when stretched, so dE/d ln V is 1.21 eV and dE/dP is −29.6 meV per GPa.", "The least direct gap changes by +35 meV when squeezed and by −36 meV when stretched, so its dE/d ln V is −1.76 eV and its dE/dP is 43.1 meV per GPa.", "The remaining notes are on the crystal's structure and ground state.", "The crystal's relaxation began in space group P3m1 with 12 atoms in the primitive cell, and ended within 0.03 Å of the higher symmetry of space group P-6m2.", "At its size, the gap in r²SCAN+rVV10 is typically 20 to 40% too narrow, by our tests, and can be under half the real one."]}, "run_times": {"this_property": ["r²SCAN+rVV10 relaxation in a fixed cell, 5 runs (12 atoms, 288 k-points): from 15 s (1 step) to 25 s (4 steps) on 16 vCPUs (AMD EPYC), summing to 1.7 min.", "r²SCAN+rVV10 single point with band energies, 3 runs (12 atoms, 49 k-points, bands at 31 k-points): 14 to 15 s each on 4 vCPUs (AMD EPYC), summing to 43 s.", "Together these used 30 vCPU-minutes."]}}